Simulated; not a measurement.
{"formula": "Nb2GeB", "space_group": "P6_3/mmc", "property": "relaxed structure and formation energy", "method": {"name": "r²SCAN", "program": "dft", "known_error": "On alloys and other crystals with few anions or none in our tests, it missed measured formation enthalpies by 0.05 eV per atom and volumes by 1.5% on average. Its competing phases and elements may have used any of our builds. Put on one zero, their energies agreed within 0.13 meV per atom in nine of ten, but about one magnetic run in fifty ended in another state."}, "notes": ["A learned potential took the relaxation's first steps, and DFT finished it. No distortion of lower symmetry was looked for, except any that an order of spins or orbitals brings, so the crystal may be unstable against one.", "The hull is built from a list of measured and predicted phases of these elements, in the same method. Most of those were relaxed by a learned potential and then loosely by DFT, which in a few left the potential's cell as it was.", "In our tests the cohesive energies of 22 transition metals missed by 0.4 eV per atom on average, and a compound carries its elements' errors in proportion.", "The states at the Fermi level are averaged over about 0.1 eV.", "The formation energy is relative to bcc Nb, diamond Ge and α-rhombohedral B.", "Our list of phases has no other structure of this formula, so none was compared."], "values": {"formation_energy_eV_per_atom": -0.576, "energy_above_hull_meV_per_atom": 101, "cohesive_energy_eV_per_atom": 6.31, "band_gap_eV": 0.0, "states_at_fermi_level_per_eV_per_atom": 0.48, "unenhanced_sommerfeld_coefficient_mJ_per_K2_per_mol_of_atoms": 1.14, "density_g_per_cm3": 7.5, "volume_Å3_per_atom": 14.9, "magnetic_order": "none", "dimensions_of_bonding": 3, "is_polar": false, "nearest_neighbours_Å": {"Nb–B": 2.27, "Nb–Ge": 2.71}, "neighbours": {"Nb": "3 B at 2.27 Å, 3 Ge at 2.71 Å and 9 Nb (3 at 3.13 and 6 at 3.29 Å)", "Ge": "6 Nb at 2.71 Å [trigonal prism]", "B": "6 Nb at 2.27 Å [BNb₆ octahedron]"}, "shortest_distances_of_other_pairs_Å": {"Ge–Ge": 3.29}, "lowest_mixture_of_other_formulas": [{"formula": "Nb5Ge3B", "space_group": "P6_3/mcm", "share_of_atoms": 0.662, "formation_energy_eV_per_atom": -0.632, "structure_is_from": "the Materials Project"}, {"formula": "Nb3B4", "space_group": "Immm", "share_of_atoms": 0.309, "formation_energy_eV_per_atom": -0.837, "structure_is_from": "the Materials Project"}, {"formula": "Ge", "share_of_atoms": 0.029}], "energy_above_that_mixture_meV_per_atom": 101}, "structure": {"cell": {"a": 3.288, "c": 12.734}, "sites": [["Nb", "4f", "1/3", "2/3", 0.5979], ["Ge", "2c", "1/3", "2/3", 0.25], ["B", "2a", 0, 0, 0]], "relaxed_in": "r²SCAN", "before_relaxation": {"source": "a calculated one from the Open Quantum Materials Database", "space_group": "P6_3/mmc", "cell": {"a": 3.297, "c": 12.818}, "sites": [["Nb", "4f", "1/3", "2/3", 0.5973], ["Ge", "2c", "1/3", "2/3", 0.25], ["B", "2a", 0, 0, 0]]}}, "notes_on_the_results": {"notes": ["No lower state came from starting with parallel spins."]}, "run_times": {"relaxation_and_ground_state": ["The learned potential PET-MAD, first guess at the structure, which DFT may not use (8 atoms): 12 s on 4 vCPUs (AMD EPYC).", "r²SCAN single point, 5 runs (8 atoms): from 5 s to 13 s (both of those: 363 k-points, spin-polarised, light settings) on 4 vCPUs, summing to 48 s.", "r²SCAN relaxation (8 atoms, 363 k-points, 5 steps): 15 s on 4 vCPUs (Intel Xeon).", "r²SCAN relaxation (8 atoms, 900 k-points, 4 steps): 8 s on 16 vCPUs (AMD EPYC).", "r²SCAN single point with band energies (8 atoms, 432 k-points, bands at 184 k-points): 7 s on 4 vCPUs (AMD EPYC).", "Together these used 7.6 vCPU-minutes."]}}